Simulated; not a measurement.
{"property": "capture of carriers at a defect's level", "host": "monoclinic HfO₂", "formula": "HfO2", "space_group": "P2_1/c", "defect": "Lu on a site of Hf next to Ti on a site of Hf", "symbol": "Lu_Hf–Ti_Hf", "level": "(0/-1)", "series": ["Capture at the levels of Lu_Hf–Ti_Hf in monoclinic HfO₂", "Capture at the (0/-1) level of Lu_Hf in monoclinic HfO₂, alone and with a neighbouring defect", "Capture at the (0/-1) level of Ti_Hf in monoclinic HfO₂, alone and with a neighbouring defect"], "method": "Every value is calculated by DFT, and not measured, in our plane-wave PAW DFT code. Each is under its method's name: the screened hybrid HSE06; DD-r²SCAN, which is r²SCAN with a share of 1/ε∞ = 0.22 of unscreened exact exchange; the middle-range hybrid HISS; or plain r²SCAN, whose gap is too narrow. The cell has 144 sites, on r²SCAN's lattice, with one mean-value k-point and smooth cutoffs centred on 510 eV (HSE06 and HISS) and 540 eV (DD-r²SCAN and r²SCAN). Each charge's start came from a search of many sites, shapes and spins in r²SCAN and HSE06, on an earlier build. HSE06 relaxed those starts. To find two states that a downhill path joins, one charge's structure is then given the other charge and relaxed. Each method relaxed both states at those spins, and followed each along the line through the minima, with closed shells kept unpolarised. Lower electronic states were searched for at both minima's structures, and not at the other points. The points take a looser SCF tolerance than the default, which moved a test's energy by under 0.2 meV. Where the carrier leaves its orbital on the defect, the difference of the two curves is extended as a straight line. Levels have Kumagai and Oba's correction (Phys. Rev. B 89, 195205), and count from that method's own band edges. The ions beyond the cell are added, as a second vibration that a point charge displaces, to the relaxation energies, Huang–Rhys factors, light, barriers and cross-sections. Cross-sections follow Alkauskas, Yan and Van de Walle (Phys. Rev. B 90, 075202), on each method's anharmonic curves. All take HSE06's electron–phonon coupling with the bands within 26 meV of the edge, uncorrected for the cell's charge, and a point charge's Sommerfeld factor at HSE06's harmonic mean mass. That analysis is by our own code. There is no spin–orbit coupling, dispersion term, vibrational entropy or narrowing of the gap by vibrations.", "lab_check": {"result": "This kind missed most of the marks that were set before it was compared with measurements. Only its levels passed. The figures are HSE06's, mostly for Si, Ge and GaN, and no gate oxide or silicon nitride was checked.", "levels": "Passed in HSE06 and DD-r²SCAN, and missed in the other two. 55 of 57 were found, and missed by 0.13 eV on average (10% of the gap), and by up to 0.67. DD-r²SCAN's missed by 0.13, HISS's by 0.18 and r²SCAN's by 0.28. Differences within a host missed by 0.14 eV, which is 90% of their mean size, though those over 0.2 eV had the right sign in 93% of pairs. The only three in oxides (Ga₂O₃ and ZnO) were all about 0.4 eV too shallow (34 to 71% of their depth). HSE06's gaps of GaN and AlN are 8% too narrow, and the other hybrids' 5 to 16% too wide. Oxides' gaps may be further off.", "relaxation_energies": "Missed. 20 were too large by 0.17 eV on average (53% of the measured mean), as an offset and not a factor, and the other hybrids' were larger still. In GaN about 0.07 eV of that comes from how the measured ones are defined. Changes within a host were good to 28%, and those over 0.1 eV had the right sign in 96% of pairs. Ten phonon energies were 37% too low, largely as they leave out the ions beyond the cell.", "light": "Missed. All 16 energies were too low, by 0.45 eV on average (17%; DD-r²SCAN's missed by 12% and HISS's by 11%) and by up to 1.3 in ZnO, though changes over 0.2 eV within a host all had the right sign. Ten widths in GaN were within 11% on average, but their order was unreliable.", "cross_sections": "Missed badly. 30 of 44 got a value. The 16 that release under three times their relaxation energy were off by a median factor of 10, and by up to 10⁵. The other 14 were off by a median factor of about 6,000, and by up to 10¹⁰ or more, nearly all too low, as were all 7 at attractive centres.", "barriers": "Missed. The cross-sections' own had a value for only 11, which missed by 0.02 eV on average, or as much as their size. Of the 16 classical barriers on the curves, 8 were under 0.1 eV, and the rest were 0.12 to 2.3 eV. So a high barrier or a small cross-section here doesn't show that the real capture is slow."}, "known_error": "A random sample, of 69 levels of 25 defects, was repeated in HSE06 in a cell about twice as large, at one k-point. In gaps over 2 eV the levels moved by 0.3% of the gap on average, the relaxation energies by 1.5% of their mean and the barriers by 5% of theirs. In narrower gaps those were 1.3%, 7% and 27%, the last mostly in a few cases. Cross-sections typically moved under twofold, but at worst by over 10⁵ (in Ge). By the later, fuller set of those repeats, about one in nine distances between the minima, and one in seven Huang–Rhys factors, moved by 10% or more. Searching 26 crossings in all coordinates changed their barriers by about 20% of their mean, and lowered 5 by over 0.1 eV. In a small cell, VASP's HSE06 repeated 172 sums of the two relaxation energies to 0.3% of their mean in the wider gaps, and to 0.5% in the narrower. In one more it ended in another electronic state, and was 55% higher. A barrier that rests on an extended curve is rough. Searching 61 defects again, with three times the random moves, found a lower state at 7 of their 183 stable charges (4%).", "definitions": "Q is the mass-weighted distance along the straight line from the higher charge's minimum (x = 0) to the lower's (x = 1). A charge's relaxation energy is its energy at the other's structure above its own minimum. Its phonon energy is from the cell's curvature along Q about that minimum, and its Huang–Rhys factor counts the phonons in its relaxation. A barrier on the curves is the least classical energy at which the two states meet, with the carrier at its band's edge. Tunnelling or a crossing off the line can make a real activation energy far lower, and a repulsive centre's field adds to it. Marcus's is (released − λ)²/4λ, for the mean relaxation energy λ, where the two are within twofold. A capture is inverted if it releases more than the final charge's relaxation energy. Light's energies are vertical ones, between the level and that band's edge. They're given where they lie in the gap and both charges keep the carrier on the defect, and don't show that it glows. A width is at half height, for a Gaussian. It takes one vibration along the line for all those in the cell, and so is narrower than they would give wherever soft and stiff ones both take part. A cross-section is for direct capture by many phonons alone, into one final structure, and is the coefficient over √(3kT/m), with the density-of-states mass. It leaves out capture through excited or hydrogen-like states, other vibrations, Auger capture and light, so a real one can be far larger. The carrier is taken to be in its band, though many oxides trap holes by themselves. A host's atom between the sites, with an empty site beside it, has sometimes just swung aside by about 1 Å, with its bonds whole. A small v is a vacancy.", "notes_with_values_in_HSE06_unless_they_name_another_method": ["In this host HSE06 traps a hole with no defect, about 0.11 eV from its band's edge. So a defect binds one only by as much as its level is deeper than that.", "Some of these results are doubtful; see the notes after them."], "band_gap_eV": {"HSE06": 5.72, "DD-r²SCAN": 6.58, "HISS": 6.58, "r²SCAN": 4.59}, "level_above_valence_band_eV": {"HSE06": 0.51, "DD-r²SCAN": 0.99, "HISS": 1.02}, "distance_between_the_minima_u½Å": {"HSE06": 2.99, "DD-r²SCAN": 3.15, "HISS": 3.29}, "longest_move_of_an_atom_Å": {"HSE06": 0.24, "DD-r²SCAN": 0.26, "HISS": 0.28}, "part_of_each_relaxation_energy_from_ions_beyond_the_cell_eV": 0.28, "states": [{"charge": 0, "net_spin_μB": 1, "structure_in_HSE06": "One Lu lies on a 7-fold site of Hf, with 7 O at 2.13 to 2.32 Å. One Ti lies on a 7-fold site of Hf, with 7 O at 1.81 to 2.24 Å. Those two atoms are 3.91 Å apart.", "relaxation_is_a_rough_one_from_an_extended_curve_in": "HSE06, DD-r²SCAN and HISS", "relaxation_energy_eV": {"HSE06": 1.11, "DD-r²SCAN": 1.33, "HISS": 1.45}, "phonon_energy_meV": {"HSE06": 30, "DD-r²SCAN": 31, "HISS": 33}, "Huang_Rhys_factor": {"HSE06": 31.0, "DD-r²SCAN": 37.0, "HISS": 39.0}}, {"charge": -1, "net_spin_μB": 0, "structure_in_HSE06": "One Lu lies on a 7-fold site of Hf, with 7 O at 2.14 to 2.33 Å. One Ti lies on a 7-fold site of Hf, with 7 O at 1.80 to 2.44 Å. Those two atoms are 3.80 Å apart.", "relaxation_energy_eV": {"HSE06": 1.34, "DD-r²SCAN": 1.44, "HISS": 1.54}, "phonon_energy_meV": {"HSE06": 32, "DD-r²SCAN": 32, "HISS": 33}, "Huang_Rhys_factor": {"HSE06": 36.0, "DD-r²SCAN": 39.0, "HISS": 42.0}}], "electron_capture": {"reaction": "Lu_Hf–Ti_Hf(0) + e⁻ → Lu_Hf–Ti_Hf(-1)", "centre": "neutral", "energy_released_eV": {"HSE06": 5.21, "DD-r²SCAN": 5.59, "HISS": 5.55}, "barrier_on_the_curves_eV": {"HSE06": "over 2.5", "DD-r²SCAN": "over 2.5", "HISS": "over 2.5"}, "Marcus's_barrier_eV": {"HSE06": "over 2.5", "DD-r²SCAN": "over 2.5", "HISS": "over 2.5"}, "emitted_light_eV": {"HSE06": 3.87, "DD-r²SCAN": 4.15, "HISS": 4.01}, "its_width_at_0_K_eV": {"HSE06": 0.56, "DD-r²SCAN": 0.57, "HISS": 0.58}, "doubts_on_the_cross_section": "In HSE06 the capture releases over three times its relaxation energy, where one vibration gives far too little, and other routes usually take over. The coupling along the line is very weak, as it is where symmetry forbids it, so other vibrations, or a band just past the edge, may carry the capture.", "direct_multiphonon_cross_section_at_300_K_cm²": {"HSE06": "under 1e-24", "DD-r²SCAN": "under 1e-24", "HISS": "under 1e-24"}, "in_HSE06": {"coupling_eV_per_u½Å": 0.0031, "coupling_taken_at": "Lu_Hf–Ti_Hf(0)", "Sommerfeld_factor_at_300_K": 1.0}}, "hole_capture": {"reaction": "Lu_Hf–Ti_Hf(-1) + h⁺ → Lu_Hf–Ti_Hf(0)", "centre": "attractive", "energy_released_eV": {"HSE06": 0.51, "DD-r²SCAN": 0.99, "HISS": 1.02}, "barrier_rests_on_an_extended_curve_in": "HSE06, DD-r²SCAN and HISS", "barrier_on_the_curves_eV": {"HSE06": 0.09, "DD-r²SCAN": 0.02, "HISS": 0.04}, "Marcus's_barrier_eV": {"HSE06": 0.1, "DD-r²SCAN": 0.03, "HISS": 0.04}, "absorbed_light_that_frees_the_carrier_eV": {"HSE06": 1.85, "DD-r²SCAN": 2.43, "HISS": 2.56}, "doubts_on_the_cross_section": "A value over 1.4e-14 cm² passes what s-wave scattering allows at 300 K, so it only shows that the capture is very fast.", "direct_multiphonon_cross_section_at_300_K_cm²": {"HSE06": 8e-14, "DD-r²SCAN": 9e-13, "HISS": 5.9e-13}, "its_range_among_the_hybrids_in_decades": 1.1, "in_HSE06": {"coupling_eV_per_u½Å": 0.065, "coupling_taken_at": "Lu_Hf–Ti_Hf(0)", "Sommerfeld_factor_at_300_K": 15.0, "coefficient_at_300_K_cm³_per_s": 5.2e-07, "cross_section_cm²": {"150 K": 5.4e-14, "450 K": 9.6e-14}, "its_activation_energy_near_300_K_eV": 0.02}}, "agreement_between_methods": {"the_level_lies": {"in the gap's lower half": "HSE06, DD-r²SCAN and HISS"}, "the_lower_barrier_on_the_curves_is": {"the hole's": "HSE06, DD-r²SCAN and HISS"}, "the_electron's_capture_is": {"inverted": "HSE06, DD-r²SCAN and HISS"}, "the_hole's_capture_is": {"not inverted": "HSE06, DD-r²SCAN and HISS"}, "range_of_λ_among_the_hybrids_as_percent_of_its_mean": 20}, "atoms_in_HSE06": {"orbital_that_takes_the_carrier": "By Löwdin's projections at x = 0.5 and one k-point, which can make like atoms differ, it has 56% on O4 (mostly p), 10% on O1 (mostly p), 6% on O13 (mostly p) and 5% on O15 (mostly p), and 6% on the half of the atoms that is furthest from the defect.", "bonds_and_near_distances_that_change_most_Å_from_0_to_-1": ["O7–Ti1 2.151 → 2.437", "O4–Ti1 2.077 → 1.911", "Hf2–O4 2.229 → 2.082", "O2–Ti1 1.974 → 2.111", "Hf1–O4 2.273 → 2.159", "Hf2–O16 2.134 → 2.244"], "columns": "atom | place at x = 0, in Å from the defect's middle | move to x = 1, in Å | moments at x = 0 and 1, in μB | Bader charges likewise", "nearest_atoms": ["Lu1 | -1.51 1.23 0.20 | 0.01 0.01 0.01 | 0.00 0.00 | 2.24 2.24", "Ti1 | 1.51 -1.23 -0.20 | -0.22 -0.08 -0.06 | -0.02 0.00 | 2.41 2.42", "O1 | 0.30 -0.07 0.49 | 0.04 0.10 0.00 | 0.09 0.00 | -1.21 -1.25", "O2 | 2.92 -0.23 -1.14 | -0.04 -0.02 -0.01 | 0.00 0.00 | -1.35 -1.39", "O3 | 2.03 -2.69 1.13 | -0.03 -0.01 -0.01 | 0.00 0.00 | -1.36 -1.39", "O4 | -0.19 -2.39 -0.46 | -0.08 0.00 -0.04 | 0.77 0.00 | -0.83 -1.30", "O5 | 0.67 -0.68 -2.04 | -0.03 -0.01 -0.02 | 0.01 0.00 | -1.32 -1.32", "O6 | -0.30 2.82 -0.56 | -0.01 0.02 0.01 | 0.00 0.00 | -1.36 -1.37", "O7 | 2.57 -0.26 1.40 | 0.03 0.04 0.08 | 0.00 0.00 | -1.37 -1.38", "O8 | -2.19 -0.29 -1.26 | -0.02 0.02 0.00 | 0.01 0.00 | -1.41 -1.41", "O9 | -0.71 1.92 2.14 | -0.01 0.01 0.01 | 0.00 0.00 | -1.36 -1.37", "O10 | 2.45 -2.85 -1.42 | 0.02 -0.04 -0.03 | 0.01 0.00 | -1.38 -1.39", "O11 | -3.12 2.42 1.23 | 0.00 0.00 0.01 | 0.00 0.00 | -1.41 -1.42", "O12 | -2.66 -0.34 1.44 | 0.00 0.01 0.00 | 0.00 0.00 | -1.41 -1.41", "Hf1 | -1.08 -1.69 -2.43 | -0.01 -0.05 0.04 | 0.00 0.00 | 2.77 2.77", "O13 | 0.08 -3.26 -3.05 | 0.01 0.00 -0.07 | 0.04 0.00 | -1.35 -1.36", "O14 | -0.78 -3.23 2.07 | 0.00 -0.01 0.03 | 0.02 0.00 | -1.35 -1.36", "O15 | 0.21 -4.94 0.45 | 0.00 -0.05 0.04 | 0.03 0.00 | -1.35 -1.36", "Hf2 | -1.58 -3.98 0.25 | 0.08 0.08 -0.04 | 0.01 0.00 | 2.77 2.77", "O16 | -2.60 -5.46 1.42 | 0.00 0.00 0.00 | 0.00 0.00 | -1.41 -1.41"]}, "curves_in_HSE06": {"columns": "x | Q in u½Å | the cell's energy in eV above its own minimum, of Lu_Hf–Ti_Hf(0) | of Lu_Hf–Ti_Hf(-1). Brackets mark a point that the curve leaves out, as one charge's electrons are changing their state there or before it, and a dash one that wasn't obtained.", "points": ["-1.45 | -4.36 | 2.627 | 6.572", "-1.10 | -3.29 | 1.421 | 4.704", "-0.75 | -2.24 | 0.619 | 3.209", "-0.40 | -1.19 | 0.167 | 2.049", "0.00 | 0.00 | 0.000 | 1.054", "0.25 | 0.75 | 0.057 | 0.599", "0.50 | 1.50 | 0.207 | 0.270", "0.75 | 2.25 | (0.361) | 0.069", "1.00 | 2.99 | (0.374) | 0.000", "1.36 | 4.07 | (0.514) | 0.151", "1.71 | 5.12 | (0.957) | 0.617", "2.05 | 6.14 | (1.733) | 1.421", "2.39 | 7.16 | (2.909) | 2.624"]}, "host_crystal": {"primitive_cell_Å": ["5.1136 0.0000 -0.0068", "0.0000 5.1816 0.0000", "-0.8647 0.0000 5.2237"], "supercell_matrix": [[-1, 2, -1], [1, 2, 1], [2, -1, -1]], "nearest_image_Å": 12.4, "means_over_directions_in_r²SCAN": {"optical_permittivity": 4.55, "static_permittivity": 17.6, "mean_longitudinal_optical_phonon_meV": 83}, "masses_of_one_band_and_valley_in_HSE06": {"electron": {"density_of_states": 1.6, "harmonic_mean": 1.3}, "hole": {"density_of_states": 3.1, "harmonic_mean": 2.7}}}, "notes_on_the_results": {"notes_with_values_in_HSE06_unless_they_name_another_method": ["In DD-r²SCAN the carrier changes its orbital on the defect between the minima. The curves keep to one orbital, so barriers beyond that change are less sure.", "In r²SCAN a carrier spread over the cell on relaxing, so there are no values.", "With no defect, this host traps two holes in HSE06 as an O–O bond, and this level is little deeper than that, if at all. "]}, "run_times": ["HSE06 relaxation and search for lower electronic states in our DFT code, 3 runs (144 atoms): 30 to 43 s each on one H100.", "HSE06 in our DFT code: both charges' relaxations, the points of both curves, and the searches for lower electronic states (144 atoms): 255 s on one H100.", "HSE06 relaxation of the perfect supercell, and band edges in the primitive cell, in our DFT code (144 atoms): 19 s on one H200.", "HSE06 electron–phonon couplings with the band edges in our DFT code (144 atoms): 123 s on one H100.", "DD-r²SCAN in our DFT code: both charges' relaxations, the points of both curves, and the searches for lower electronic states (144 atoms): 340 s on one H100.", "DD-r²SCAN relaxation of the perfect supercell, and band edges in the primitive cell, in our DFT code (144 atoms): 17 s on one H200.", "HISS in our DFT code: both charges' relaxations, the points of both curves, and the searches for lower electronic states (144 atoms): 331 s on one H100.", "HISS relaxation of the perfect supercell, and band edges in the primitive cell, in our DFT code (144 atoms): 49 s on one H200.", "r²SCAN in our DFT code: both charges' relaxations, the points of both curves, and the searches for lower electronic states (144 atoms): 1,137 s on 32 vCPUs (Intel Xeon 6975P-C).", "r²SCAN relaxation of the perfect supercell, and band edges in the primitive cell, in our DFT code (144 atoms): 20 s on 32 vCPUs (AMD EPYC)."]}